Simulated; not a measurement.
{"formula": "AgZn2Al6", "space_group": "C2/c", "property": "plasma frequency and Fermi velocity", "method": {"name": "r²SCAN", "program": "The DFT code and BoltzTraP2 26.3.1", "known_error": "In our tests on 28 metals, its plasma frequencies missed the measured ones by 13% in the median and were mostly too high, most of all in the magnets Fe and FeSn, at 1.7 and 2.6 times the measured."}, "notes": ["BoltzTraP2 interpolated the bands from 11796 irreducible k-points. The sums over the Fermi surface are at 300 K, without spin–orbit coupling. The plasma frequency is Drude's, unscreened. All electrons are taken to have one mean free path λ, which isn't calculated. Correlations that make electrons heavier are left out."], "structure": {"cell": {"a": 10.129, "b": 11.12, "c": 5.294, "beta": 99.57}, "sites": [["Ag", "4e", 0, 0.0771, 0.25], ["Zn", "8f", 0.1127, 0.4878, 0.4107], ["Al", "8f", 0.0368, 0.2873, 0.0073], ["Al", "8f", 0.173, 0.1017, 0.7586], ["Al", "8f", 0.2456, 0.3339, 0.7152]], "relaxed_in": "r²SCAN", "starting_structure": "a calculated one from the Alexandria database"}, "values": {"plasma_frequency_eV": 6.95, "rms_fermi_velocity_1e5_m_per_s": 9.58, "resistivity_times_mean_free_path_1e-16_ohm_m2": 10.4, "lowest_plasma_frequency_eV": 6.34, "highest_plasma_frequency_eV": 7.55, "resistivity_times_mean_free_path_along_best_axis_1e-16_ohm_m2": 9.24, "resistivity_times_mean_free_path_along_worst_axis_1e-16_ohm_m2": 12.0}, "ground_state": {"method": "r²SCAN", "program": "dft", "energy_above_hull_meV_per_atom": 125, "magnetic_order": "none"}, "notes_on_the_results": {"notes": ["The plasma frequency is 7.55 eV at 20° from c, 6.92 along b and 6.34 at 20° from the normal to the bc plane, with a root mean square of 6.95. On their own k-mesh, these sums have 0.33 states per eV and atom at the Fermi level.", "The resistivity times λ is 9.24 × 10⁻¹⁶ Ω m² at 19° from c, 10.4 along b and 12.0 at 19° from the normal to the bc plane, with a harmonic mean of 10.4."]}, "run_times": {"this_property": ["r²SCAN single point with band energies, 22 runs (18 atoms, 168 k-points): from 7 s (bands at 88 k-points) to 99 s (bands at 1,311 k-points) on 16 vCPUs, summing to 17 min.", "BoltzTraP2, band interpolation and Boltzmann transport, 4 runs (18 atoms, 9 bands): from 9 s (88 irreducible k-points) to 26 s (1,645 irreducible k-points) on 4 vCPUs (Intel Xeon), summing to 61 s.", "BoltzTraP2, band interpolation and Boltzmann transport, 2 runs (18 atoms, 9 bands): 61 s (4,288 irreducible k-points) and 7.0 min (11,796 irreducible k-points) on 32 vCPUs (AMD EPYC).", "Together these used 8.8 vCPU-hours."]}}